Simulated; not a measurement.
{"formula": "La4RuAl", "space_group": "C2/c", "property": "relaxed structure and formation energy", "method": {"name": "r²SCAN", "program": "dft", "known_error": "On alloys and other crystals with few anions or none in our tests, it missed measured formation enthalpies by 0.05 eV per atom and volumes by 1.5% on average. Its competing phases and elements may have used any of our builds. Put on one zero, their energies agreed within 0.13 meV per atom in nine of ten, but about one magnetic run in fifty ended in another state."}, "notes": ["A learned potential took the relaxation's first steps, and DFT finished it. No distortion of lower symmetry was looked for, except any that an order of spins or orbitals brings, so the crystal may be unstable against one.", "The hull is built from a list of measured and predicted phases of these elements, in the same method. Most of those were relaxed by a learned potential and then loosely by DFT, which in a few left the potential's cell as it was.", "In our tests the cohesive energies of 22 transition metals missed by 0.4 eV per atom on average, and a compound carries its elements' errors in proportion.", "The states at the Fermi level are averaged over about 0.1 eV.", "A label such as La1 counts that element's sites, in the structure's order.", "The formation energy is relative to double hcp La, hcp Ru and fcc Al.", "Our list of phases has no other structure of this formula, so none was compared."], "caution": "Some of these results are doubtful; see the notes after them.", "values": {"formation_energy_eV_per_atom": -0.276, "energy_above_hull_meV_per_atom": 68, "cohesive_energy_eV_per_atom": 4.54, "band_gap_eV": 0.0, "states_at_fermi_level_per_eV_per_atom": 1.11, "unenhanced_sommerfeld_coefficient_mJ_per_K2_per_mol_of_atoms": 2.63, "density_g_per_cm3": 6.24, "volume_Å3_per_atom": 30.31, "magnetic_order": "ferromagnetic", "kind_of_order_is_decided_in_this_method": false, "net_moment_μB_per_formula_unit": 0.5, "dimensions_of_bonding": 3, "is_polar": false, "nearest_neighbours_Å": {"La–Ru": 2.79, "La–Al": 3.26}, "neighbours": {"La1": "2 Ru at 2.79 and 2.89 Å (69° apart), 2 Al at 3.37 and 3.38 Å and 8 La at 3.50 to 4.01 Å", "La2": "2 Ru at 3.14 and 3.33 Å, 3 Al (1 at 3.26, 1 at 3.31 and 1 at 4.08 Å) and 8 La at 3.60 to 4.01 Å", "Ru": "8 La at 2.79 to 3.33 Å and 2 Ru at 3.21 Å", "Al": "10 La (8 at 3.26 to 3.38 and 2 at 4.08 Å)"}, "lowest_mixture_of_other_formulas": [{"formula": "La4Ru", "space_group": "I4_1/amd", "share_of_atoms": 0.556, "formation_energy_eV_per_atom": -0.244, "structure_is_from": "Alexandria"}, {"formula": "LaAl", "space_group": "Cmcm", "share_of_atoms": 0.259, "formation_energy_eV_per_atom": -0.466, "structure_is_from": "the Materials Project"}, {"formula": "La5Ru3Al2", "space_group": "I2_13", "share_of_atoms": 0.185, "formation_energy_eV_per_atom": -0.475, "structure_is_from": "the Materials Project"}], "energy_above_that_mixture_meV_per_atom": 68}, "structure": {"cell": {"a": 9.05, "b": 13.113, "c": 6.428, "beta": 107.53}, "sites": [["La", "8f", 0.1156, 0.1613, 0.0377], ["La", "8f", 0.2023, 0.4144, 0.4048], ["Ru", "4e", 0, 0.9989, 0.25], ["Al", "4e", 0, 0.6221, 0.25]], "relaxed_in": "r²SCAN", "before_relaxation": {"source": "a calculated one from the Alexandria database", "space_group": "C2/c", "cell": {"a": 8.981, "b": 13.173, "c": 6.369, "beta": 107.44}, "sites": [["La", "8f", 0.1157, 0.1662, 0.0421], ["La", "8f", 0.2055, 0.4158, 0.4005], ["Ru", "4e", 0, 0.9988, 0.25], ["Al", "4e", 0, 0.6215, 0.25]]}}, "notes_on_the_results": {"notes": ["The magnetic order is undecided, since the lowest states are too close to rank with confidence. DFT often gives a metal weak moments that the real one lacks, so this one's may not be real."]}, "run_times": {"relaxation_and_ground_state": ["The learned potential PET-MAD, first guess at the structure, which DFT may not use (12 atoms): 18 s on 4 vCPUs (AMD EPYC).", "r²SCAN single point, 2 runs (12 atoms): 16 s (96 k-points, light settings) and 57 s (24 k-points, spin-polarised) on 4 vCPUs (AMD EPYC).", "r²SCAN single point, 9 runs (12 atoms): from 15 s (96 k-points, spin-polarised, light settings) to 85 s (270 k-points, spin-polarised) on 16 vCPUs (AMD EPYC), summing to 5.9 min.", "r²SCAN relaxation, 2 runs (12 atoms): 38 s (270 k-points, 5 steps) and 1.8 min (135 k-points, spin-polarised, 8 steps) on 16 vCPUs (AMD EPYC).", "r²SCAN single point with band energies (12 atoms, 270 k-points, bands at 205 k-points, spin-polarised): 2.1 min on 16 vCPUs (AMD EPYC).", "Together these used 2.9 vCPU-hours."]}}